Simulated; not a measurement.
{"formula": "Au5Ge2Bi2", "space_group": "C2/m", "property": "plasma frequency and Fermi velocity", "method": {"name": "r²SCAN", "program": "The DFT code and BoltzTraP2 26.3.1", "known_error": "In our tests on 28 metals, its plasma frequencies missed the measured ones by 13% in the median and were mostly too high, most of all in the magnets Fe and FeSn, at 1.7 and 2.6 times the measured."}, "notes": ["BoltzTraP2 interpolated the bands from 1969 irreducible k-points. The sums over the Fermi surface are at 300 K, without spin–orbit coupling. The plasma frequency is Drude's, unscreened. All electrons are taken to have one mean free path λ, which isn't calculated. Correlations that make electrons heavier are left out."], "structure": {"cell": {"a": 13.778, "b": 4.555, "c": 7.821, "beta": 119.05}, "sites": [["Au", "2a", 0, 0, 0], ["Au", "4i", 0.178, 0, 0.4178], ["Au", "4i", 0.3877, 0, 0.0532], ["Ge", "4i", 0.3994, 0, 0.7222], ["Bi", "4i", 0.1581, 0, 0.7782]], "relaxed_in": "r²SCAN", "starting_structure": "a calculated one from the Alexandria database"}, "values": {"plasma_frequency_eV": 4.17, "rms_fermi_velocity_1e5_m_per_s": 7.08, "resistivity_times_mean_free_path_1e-16_ohm_m2": 21.0, "lowest_plasma_frequency_eV": 3.35, "highest_plasma_frequency_eV": 4.89, "resistivity_times_mean_free_path_along_best_axis_1e-16_ohm_m2": 15.2, "resistivity_times_mean_free_path_along_worst_axis_1e-16_ohm_m2": 31.4}, "ground_state": {"method": "r²SCAN", "program": "dft", "energy_above_hull_meV_per_atom": 113, "magnetic_order": "none"}, "notes_on_the_results": {"notes": ["The plasma frequency is 4.89 eV along b, 4.12 at 14° from the normal to the bc plane and 3.35 at 14° from c, with a root mean square of 4.17. On their own k-mesh, these sums have 0.32 states per eV and atom at the Fermi level.", "The resistivity times λ is 15.2 × 10⁻¹⁶ Ω m² along b, 22.0 at 9° from the normal to the bc plane and 31.4 at 9° from c, with a harmonic mean of 21.0."]}, "run_times": {"this_property": ["r²SCAN single point with band energies, 8 runs (9 atoms, 225 k-points): from 11 s (bands at 106 k-points) to 32 s (bands at 985 k-points) on 16 vCPUs, summing to 3.1 min.", "BoltzTraP2, band interpolation and Boltzmann transport, 4 runs (9 atoms, 7 bands): from 7 s (106 irreducible k-points) to 24 s (1,969 irreducible k-points) on 4 vCPUs (AMD EPYC), summing to 48 s.", "Together these used 53 vCPU-minutes."]}}